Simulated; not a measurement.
{"material": "I4/m Nb₅Se₄(110) on P4/mbm Nb₃Si₂(100)", "family": "joints between two conductors", "design": {"substrate": "Nb3Si2", "film": "Nb5Se4", "fit": 1}, "method": "One abrupt interface between two stoichiometric slabs in vacuum, at 0 K, with the film strained to the substrate. Indices are on the axes of each space group's standard setting. Each crystal was relaxed beforehand in r²SCAN+rVV10 in VASP. The learned potential PET-MAD ranked its faces and endings, and with D3 chose the arrangement, and but for magnetic metals and some other magnets set the film's thinning and inner displacements and each slab's far face, which DFT holds as they are. r²SCAN+rVV10 in our DFT code (PAW, 480 eV, dipole correction) relaxed up to 6 Å on each side of the interface, and the same atoms of each slab alone, for up to three pairs of endings. The values are those of the pair with the highest work of separation less the cost of its two cuts, which is the potential's less what the bare slabs gain in DFT.", "check_against_measurements": {"summary": "The works were compared with published values for 30 pairs. The 6 pairs of solid elements, whose values rest on estimated surface energies, were 0.27 J/m² off (root mean square), but the 24 of a metal on a carbide, nitride or boride, mostly measured as liquid drops and then raised by 28% (the median by which the solid metals' calculated surface energies exceed their liquids' measured surface tensions), were 1.3 J/m² too high on average, and their differences hardly beat predicting none (1.15 against 1.26 J/m²). The work functions of 41 faces, nearly all of elements, were 0.31 eV off, and 0.11 eV too low on average. Works between other compounds, and the distance, are unchecked. About a fifth of the library was added after this comparison: most of its magnets, ordered alloys and semimetals, every crystal of over 24 atoms, and those with Pr, Nd or a noble gas.", "properties": {"work of separation": {"bar": "missed, with an error in a change of 1.18 J/m², against a bar of 0.45 and 1.44 for predicting no change", "least_change_taken_as_resolved": "1.45 J/m²"}, "contact potential": {"bar": "missed, with an error in a change of 0.41 eV, against a bar of 0.30 and 0.82 for predicting no change", "least_change_taken_as_resolved": "0.45 eV"}}}, "warnings": ["Nothing tests how far the two crystals would react in time, or whether this interface could be grown. Other faces, endings or oxygen contents can give very different values."], "substrate": {"formula": "Nb3Si2", "space_group": "P4/mbm", "lattice_lengths_A": [6.72, 6.72, 3.497], "face": "(100)", "cells_in_the_ending": 1, "outer_planes_before_relaxing": "Nb, NbSi at 1.0 Å, NbSi at 2.4 Å", "on_the_relaxed_bare_face": "each element's outermost atom lies at a depth of 0.0 Å for Nb and 0.5 Å for Si", "bare_work_function_eV": 3.44}, "film": {"formula": "Nb5Se4", "space_group": "I4/m", "lattice_lengths_A": [9.904, 9.904, 3.444], "face": "(110)", "cells_in_the_ending": 1, "outer_planes_before_relaxing": "NbSe, Se at 0.8 Å, Nb at 1.9 Å, Nb at 2.4 Å", "on_the_relaxed_bare_face": "each element's outermost atom lies at a depth of 0.0 Å for Se and 0.5 Å for Nb", "note": "The lattice lengths are the unstrained crystal's, and the bare levels the strained film's.", "bare_work_function_eV": 3.65}, "fit": "2 cells of Nb₅Se₄(110) on 2 of Nb₃Si₂(100), with [001] along [001], in 47.0 Å² and 76 atoms; the film is strained by +1.5% and −4.0% in the plane and +0.9% along its normal", "values": {"work_of_separation_J_per_m2": 2.67, "shortest_distance_across_A": 2.53, "contact_potential_eV": 0.21}, "standard_errors": {}, "definitions": {"work_of_separation_J_per_m2": "The energy to part the interface into two relaxed slabs, with the film still strained.", "shortest_distance_across_A": "The shortest distance between an atom of the substrate and one of the film.", "contact_potential_eV": "The film's work function less the substrate's, on the bare faces that join."}, "search": ["the learned potential PET-MAD, with D3's dispersion, relaxed 48 placings of 3 pairs of endings, and has a work of separation of 3.10 J/m² for this one", "Nb₃Si₂ ends, before relaxing and in one cell of its face, in Nb, NbSi at 1.0 Å, NbSi at 2.4 Å", "Nb₅Se₄ ends, before relaxing and in one cell of its face, in NbSe, Se at 0.8 Å, Nb at 1.9 Å, Nb at 2.4 Å"], "other_endings": ["in the same DFT with Nb₃Si₂ ending in NbSi, Nb at 1.2 Å, NbSi at 2.2 Å, which ranks 0.55 J/m² behind: contact potential −0.70 eV and work of separation 2.27 J/m², with a bare work function of 4.35 eV for Nb₃Si₂ and Nb–Si nearest across (its joined cell's furthest atom, of Se, moved 0.28 Å)", "in the same DFT with Nb₃Si₂ ending in NbSi, NbSi at 1.5 Å, Nb at 2.5 Å, which ranks 0.76 J/m² behind: contact potential −0.78 eV and work of separation 1.93 J/m², with a bare work function of 4.43 eV for Nb₃Si₂ and Nb–Si nearest across (its joined cell's furthest atom, of Nb, moved 0.23 Å)"], "bonding": "shortest distance across 2.53 Å (Nb–Si, the film's atom first); contacts within 1.17 times their covalent radii and 0.7 Å of both atoms' shortest: Nb–Si 6.4 per nm² at 2.53–2.64 Å, Se–Nb 19.1 per nm² at 2.55–3.23 Å, Nb–Nb 2.1 per nm² at 3.10 Å", "structure": {"cell_A": [[3.497, 0.0, 0.0], [0.0, 13.439, 0.0], [0.0, 0.0, 40.32]], "symbols": "Si Nb Nb Si Nb Si Nb Nb Si Nb Si Nb Nb Si Nb Si Nb Nb Si Nb Si Nb Nb Si Nb Si Nb Nb Si Nb Si Nb Nb Si Nb Si Nb Nb Si Nb Se Nb Se Nb Nb Nb Se Nb Se Se Nb Se Nb Nb Nb Se Nb Se Se Nb Se Nb Nb Nb Se Nb Se Se Nb Se Nb Nb Nb Se Nb Se", "substrate_atoms": 40, "positions_from_the_learned_potential_A": [[0.0, 2.49, 7.25], [1.75, 4.3, 7.8], [1.75, 1.18, 8.7], [0.0, 5.9, 8.82], [0.0, 3.36, 9.81], [3.5, 0.83, 10.62], [1.75, 5.59, 10.97], [1.75, 2.19, 12.0], [0.0, 4.21, 12.28], [0.0, 0.0, 13.14], [0.0, 2.5, 13.99], [1.75, 4.51, 14.29], [1.75, 1.15, 15.33], [3.5, 5.87, 15.66], [3.5, 3.35, 16.51], [3.5, 0.83, 17.35], [1.75, 5.59, 17.68], [1.75, 2.19, 18.58], [3.5, 4.16, 19.01], [0.0, 13.33, 19.81], [0.0, 9.21, 7.25], [1.75, 11.02, 7.8], [1.75, 7.9, 8.7], [0.0, 12.62, 8.82], [0.0, 10.08, 9.81], [3.5, 7.55, 10.62], [1.75, 12.31, 10.97], [1.75, 8.91, 12.0], [0.0, 10.93, 12.28], [0.0, 6.72, 13.14], [0.0, 9.22, 13.99], [1.75, 11.23, 14.29], [1.75, 7.86, 15.36], [0.0, 12.6, 15.61], [3.5, 10.07, 16.46], [3.5, 7.59, 17.38], [1.75, 12.31, 17.56], [1.75, 9.03, 18.6], [0.0, 10.96, 18.9], [3.5, 6.67, 19.84], [3.5, 11.74, 33.07], [3.5, 3.08, 32.63], [1.75, 1.19, 32.26], [1.75, 12.34, 31.07], [1.75, 3.46, 30.59], [0.0, 1.28, 30.16], [3.5, 12.41, 29.0], [1.75, 10.56, 28.35], [1.75, 1.82, 28.21], [1.75, 11.73, 25.98], [1.75, 2.98, 25.86], [3.49, 1.15, 25.2], [3.5, 12.3, 23.98], [0.0, 3.38, 23.62], [1.75, 1.24, 23.16], [1.75, 12.36, 21.76], [0.0, 10.43, 21.35], [3.49, 2.05, 21.2], [1.75, 5.02, 33.07], [1.75, 9.8, 32.63], [3.49, 7.91, 32.26], [3.5, 5.62, 31.07], [3.5, 10.18, 30.59], [1.75, 8.0, 30.16], [1.75, 5.69, 29.0], [3.5, 3.84, 28.35], [3.5, 8.54, 28.21], [3.5, 5.01, 25.98], [3.5, 9.7, 25.86], [1.75, 7.88, 25.19], [1.75, 5.54, 24.15], [1.75, 10.14, 23.6], [0.0, 7.98, 23.14], [3.49, 5.63, 22.18], [1.75, 4.07, 20.95], [1.75, 8.35, 21.18]], "relaxed_positions_A": [[0.0, 2.49, 7.25], [1.75, 4.3, 7.8], [1.75, 1.18, 8.7], [0.0, 5.9, 8.82], [0.0, 3.36, 9.81], [3.5, 0.83, 10.62], [1.75, 5.59, 10.97], [1.75, 2.19, 12.0], [0.0, 4.21, 12.28], [0.0, 0.0, 13.14], [0.0, 2.5, 13.99], [1.75, 4.51, 14.29], [1.75, 1.14, 15.32], [3.5, 5.87, 15.68], [3.5, 3.34, 16.52], [3.5, 0.83, 17.35], [1.75, 5.6, 17.7], [1.75, 2.2, 18.58], [3.5, 4.15, 19.03], [0.0, 13.38, 19.85], [0.0, 9.21, 7.25], [1.75, 11.02, 7.8], [1.75, 7.9, 8.7], [0.0, 12.62, 8.82], [0.0, 10.08, 9.81], [3.5, 7.55, 10.62], [1.75, 12.31, 10.97], [1.75, 8.91, 12.0], [0.0, 10.93, 12.28], [0.0, 6.72, 13.14], [0.0, 9.22, 13.99], [1.75, 11.23, 14.29], [1.75, 7.86, 15.36], [0.0, 12.59, 15.62], [3.5, 10.08, 16.49], [3.5, 7.59, 17.41], [1.75, 12.32, 17.57], [1.75, 9.04, 18.63], [-0.0, 10.98, 18.96], [3.5, 6.65, 19.9], [3.5, 11.81, 33.18], [3.5, 3.15, 32.74], [1.75, 1.26, 32.37], [1.75, 12.41, 31.18], [1.75, 3.52, 30.7], [0.0, 1.35, 30.27], [3.5, 12.48, 29.11], [1.75, 10.63, 28.46], [1.75, 1.89, 28.32], [1.75, 11.79, 26.09], [1.75, 3.05, 25.97], [3.5, 1.19, 25.29], [3.5, 12.36, 24.05], [-0.0, 3.42, 23.71], [1.75, 1.28, 23.25], [1.75, 12.36, 21.85], [-0.0, 10.41, 21.42], [3.5, 2.09, 21.3], [1.75, 5.09, 33.18], [1.75, 9.87, 32.74], [3.49, 7.98, 32.37], [3.5, 5.69, 31.18], [3.5, 10.24, 30.7], [1.75, 8.07, 30.27], [1.75, 5.76, 29.11], [3.5, 3.91, 28.46], [3.5, 8.61, 28.32], [3.5, 5.07, 26.09], [3.5, 9.77, 25.97], [1.75, 7.93, 25.26], [1.75, 5.59, 24.2], [1.75, 10.21, 23.68], [-0.0, 8.04, 23.22], [3.5, 5.66, 22.25], [1.75, 4.12, 21.01], [1.75, 8.34, 21.2]], "largest_force_eV_per_A": 0.047}, "run_times": ["structure search with the learned potential PET-MAD and D3 (76 atoms): 167 s on 16 vCPUs (AMD EPYC).", "r²SCAN+rVV10 relaxation of a slab in our DFT code, 7 runs (36 to 76 atoms): 48 to 508 s each on 16 vCPUs (AMD EPYC, Intel Xeon).", "r²SCAN+rVV10 single point of a slab in our DFT code, 7 runs (36 to 76 atoms): 45 to 231 s each on 16 vCPUs (AMD EPYC)."]}